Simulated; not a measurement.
{"formula": "KGaPu2Cl8", "space_group": "P2/m", "property": "magnetic ground state among collinear orders", "method": {"name": "r²SCAN+U (U = 1 eV on Pu)", "program": "dft", "known_error": "Our tests don't give its error for the magnetic order of a compound of Np or Pu, and it can choose the wrong order, or give one to a crystal that really has none."}, "notes": ["The moments are spins alone, and a site's is that within a sphere whose radius is about 0.4 of its atom's shortest bond.", "The values with spin–orbit coupling rest on a further run, with no atom moved and the spins started along c. All the others leave it out. A small change in an actinide's spin doesn't show that the coupling matters little.", "The moments on plutonium are the spins alone, without the orbital moment, which opposes the spin and is usually as large or larger. The real moments on plutonium, and their order, may be quite different, or they may vanish. With five 5f electrons plutonium's real moment is about 1 μB at most, and with six it is zero, so a larger spin here doesn't mean a larger real moment.", "With spin–orbit coupling a gap in r²SCAN+U is usually too narrow, so it needn't be nearer the real one than the gap without."], "caution": "Some of these results are doubtful; see the notes after them.", "structure": {"cell": {"a": 6.814, "b": 8.665, "c": 6.656, "beta": 93.15}, "sites": [["K", "1a", 0, 0, 0], ["Ga", "1b", 0, 0.5, 0], ["Pu", "2l", 0.5, 0.2523, 0.5], ["Cl", "2m", 0.2872, 0, 0.6353], ["Cl", "2n", 0.2851, 0.5, 0.6397], ["Cl", "4o", 0.2655, 0.2583, 0.165]], "relaxed_in": "r²SCAN+U (U = 1 eV on Pu)", "starting_structure": "a calculated one from the Alexandria database"}, "values": {"magnetic_order": "antiferromagnetic", "kind_of_order_is_decided_in_this_method": true, "net_moment_μB_per_formula_unit": 0.0, "site_moments_μB": {"Pu": [4.7, -4.7]}, "with_spin_orbit": {"sizes_of_spin_moments_μB": {"Pu": 4.53}}, "without_it_on_the_same_k_points": {"sizes_of_spin_moments_μB": {"Pu": 4.7}}, "list_of_orders": [{"order": "the ground state's order (spins opposed in all of the Pu–Pu pairs at 4.29 Å, all at 4.37 Å, none at 6.66 Å and all at 6.81 Å)", "energy_meV_per_magnetic_atom": -0.8}, {"order": "spins opposed in all of the Pu–Pu pairs at 4.29 Å, all at 4.37 Å, all at 6.66 Å and all at 6.81 Å", "energy_meV_per_magnetic_atom": -0.8}, {"order": "spins opposed in all of the Pu–Pu pairs at 4.29 Å, all at 4.37 Å, all at 6.66 Å and none at 6.81 Å", "energy_meV_per_magnetic_atom": -0.8}, {"order": "spins opposed in all of the Pu–Pu pairs at 4.29 Å, none at 4.37 Å, none at 6.66 Å and none at 6.81 Å", "energy_meV_per_magnetic_atom": -0.5}, {"order": "parallel spins", "energy_meV_per_magnetic_atom": 0}]}, "ground_state": {"method": "r²SCAN+U", "program": "dft", "energy_above_hull_meV_per_atom": 98}, "notes_on_the_results": {"notes": ["By their coarse meshes of k-points, the list's energies can be several meV off.", "The lowest orders that were compared lie within 1 meV per magnetic atom of each other, so in this method the crystal would order only below about 10 K, if at all, unless other pairs of spins couple more strongly.", "Spins are opposed in all of the Pu–Pu pairs at 4.29 Å and in all at 4.37 Å. The spins form alternating (120) layers, 3.7 Å apart.", "This is the lowest state found from 16 collinear starts. The list's distances and energies, per Pu, are from rougher runs with fewer k-points, on the structure relaxed from parallel spins. With the full k-points, and relaxed only where that promised a gain, this state lies 0.9 meV per Pu below parallel spins. Relaxing this order promised next to no gain, so its structure is the one to which the parallel start relaxed. The list leaves out further states, from −0.5 up.", "The electrons with a U may settle in several states, and this is the lowest that a search found in this cell."]}}